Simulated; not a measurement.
{"material": "monolayer Bi₂Se₃ on Mo(100)", "family": "contacts to monolayer semiconductors", "design": {"channel": "Bi2Se3", "contact": "Mo", "face": "(100)"}, "system": "monolayer Bi₂Se₃ on Mo(100)", "channel": "Bi₂Se₃", "contact": "Mo", "contact_structure": "bcc", "contact_face": "(100)", "method": "One unstrained sheet on a slab of the contact, relaxed in r²SCAN+rVV10 by our DFT code, with 0.1 eV of Gaussian smearing, from a structure that the learned potential PET-MAD had chosen and relaxed. The Fermi level and the electrostatic potential are from r²SCAN+rVV10 single points in our DFT code. The work of separation is from r²SCAN+rVV10 single points on the whole and its two parts, in our DFT code. The free sheet's HSE06 band edges, from our DFT code, with spin–orbit shifts from HSE06 runs with and without the coupling in our DFT code, are placed by the electrostatic potential at the sheet's innermost atoms. The values are the cells' weighted mean. The check against measurements used spin–orbit shifts from r²SCAN+rVV10 in VASP, and wasn't repeated with the shifts that are used here.", "check_against_measurements": {"summary": "Against published spectra of 18 monolayers on clean conductors (such as those of Bruix et al.), hole barriers were 0.20 eV off (root mean square, and 0.64 at worst), and the change from one channel to another 0.13 eV off, while three monolayer transistors' electron barriers (Xing et al. and Liu et al.) were 0.16 to 0.63 eV under the calculated ones. The change from one contact to another is much less sure: in those spectra it was 0.23 eV off, no better than predicting no change (0.20), and in devices, mostly of thicker flakes that were calculated as one sheet, it was 0.34 eV off against 0.42, a gain that rests on one laboratory's series, with only 5 of 14 large calculated changes measured at half their size or more. One more measured contact gave no result, as its relaxation didn't settle. A later comparison, with one spectrum each of MoSSe, WSSe, PtTe₂, phosphorene, arsenene and PbI₂ (such as that of Sakano et al.), was worse: their hole barriers were 0.38 eV off (0.73 for phosphorene), and a change of channel 0.41 eV, against 0.73 for predicting none. Beyond those, only the dichalcogenides of Mo and W, PtSe₂, InSe and GaSe were compared. The other properties, the metallic compounds and most of the other contacts weren't.", "properties": {"electron barrier": {"bar": "missed, with an error of 0.23 eV in a change of contact in spectra, against 0.20 for predicting no change, though it met the bar in devices and, over all the spectra, for a change of channel", "least_change_taken_as_resolved": "0.45 eV"}, "hole barrier": {"bar": "missed, with an error of 0.23 eV in a change of contact in spectra, against 0.20 for predicting no change, though it met the bar in devices and, over all the spectra, for a change of channel", "least_change_taken_as_resolved": "0.45 eV"}}, "failed": {"a barrier's change between two contacts, against spectra": "an error in a change of 0.23 eV, against a bar of 0.40 and 0.20 for predicting no change, though it beat that against devices"}}, "limits": "This is an ideal, clean and static contact to an undoped sheet, unlike a metal that is evaporated straight onto one. The free sheet's edges are moved rigidly, which leaves out the contact's screening of the gap and the mixing of their states. Barriers read from transistors can be far lower. Only pure Fe, Co and Ni have spin, and no charge density wave is looked for, though a contact's free top layer can relax into one. The sheet can shift one thin slab's work function by up to about 0.3 eV.", "caution": "Some of these results are doubtful; see the notes after them.", "definitions": "The electron barrier is the sheet's conduction edge less the Fermi level, and the hole barrier the Fermi level less its valence edge. The spacing is between the two facing planes of atoms. The work of separation parts the two without letting either relax.", "free_sheet": {"structure": "quintuple layer", "lattice_A": [4.129, 4.129], "ionisation_energy_eV": 6.283, "electron_affinity_eV": 5.511}, "values": {"electron_barrier_eV": -0.576, "hole_barrier_eV": 1.347, "work_function_of_slab_underside_eV": 3.913, "vacuum_level_change_on_adding_sheet_eV": 1.151, "rigid_work_of_separation_J_per_m2": 5.021, "spacing_between_outer_planes_A": 1.662}, "cells": [{"contact_thickness": "6 planes", "contact_strains": [0.0175, -0.0209], "area_A2": 147.68, "weight": 0.5, "values": {"electron_barrier_eV": -0.585, "hole_barrier_eV": 1.356, "work_function_of_slab_underside_eV": 3.88, "vacuum_level_change_on_adding_sheet_eV": 1.158, "rigid_work_of_separation_J_per_m2": 4.921, "spacing_between_outer_planes_A": 1.666}, "largest_force_eV_per_A": 0.033, "structure_from_learned_potential": {"cell_A": [[0.0, 7.152, 0.0], [-20.647, 0.0, 0.0], [0.0, 0.0, 31.669]], "symbols": ["Bi", "Bi", "Se", "Se", "Se", "Bi", "Bi", "Se", "Se", "Se", "Bi", "Bi", "Se", "Se", "Se", "Bi", "Bi", "Se", "Se", "Se", "Bi", "Bi", "Se", "Se", "Se", "Bi", "Bi", "Se", "Se", "Se", "Bi", "Bi", "Se", "Se", "Se", "Bi", "Bi", "Se", "Se", "Se", "Bi", "Bi", "Se", "Se", "Se", "Bi", "Bi", "Se", "Se", "Se", "Mo", "Mo", "Mo", "Mo", "Mo", "Mo", "Mo", "Mo", "Mo", "Mo", "Mo", "Mo", "Mo", "Mo", "Mo", "Mo", "Mo", "Mo", "Mo", "Mo", "Mo", "Mo", "Mo", "Mo", "Mo", "Mo", "Mo", "Mo", "Mo", "Mo", "Mo", "Mo", "Mo", "Mo", "Mo", "Mo", "Mo", "Mo", "Mo", "Mo", "Mo", "Mo", "Mo", "Mo", "Mo", "Mo", "Mo", "Mo", "Mo", "Mo", "Mo", "Mo", "Mo", "Mo", "Mo", "Mo", "Mo", "Mo", "Mo", "Mo", "Mo", "Mo", "Mo", "Mo", "Mo", "Mo", "Mo", "Mo", "Mo", "Mo", "Mo", "Mo", "Mo", "Mo", "Mo", "Mo", "Mo", "Mo", "Mo", "Mo", "Mo", "Mo", "Mo", "Mo", "Mo", "Mo", "Mo", "Mo", "Mo", "Mo"], "positions_A": [[-27.292, 5.566, 22.627], [-25.29, 6.481, 16.515], [-27.386, 7.957, 20.624], [-28.126, 4.794, 16.102], [-25.169, 6.888, 24.068], [-29.36, 8.988, 22.804], [-27.495, 10.254, 19.166], [-29.464, 11.456, 20.875], [-29.462, 7.961, 16.163], [-27.097, 10.355, 24.11], [-23.17, 5.642, 22.502], [-21.099, 6.69, 18.919], [-23.31, 7.931, 20.038], [-21.459, 5.017, 16.163], [-21.213, 6.799, 24.03], [-25.294, 9.149, 22.403], [-23.216, 10.283, 18.51], [-25.275, 11.498, 20.189], [-25.438, 9.844, 16.788], [-23.253, 10.523, 24.032], [-18.975, 5.417, 22.571], [-16.711, 7.303, 18.963], [-19.212, 7.907, 20.642], [-18.506, 6.683, 16.249], [-17.132, 6.573, 24.3], [-21.182, 9.224, 22.595], [-18.21, 10.002, 18.812], [-21.167, 11.511, 20.502], [-21.144, 8.81, 16.822], [-19.239, 10.295, 24.171], [-14.875, 5.351, 22.878], [-11.927, 7.426, 18.896], [-14.857, 7.823, 20.982], [-15.066, 6.328, 16.784], [-12.951, 6.345, 24.669], [-16.887, 8.983, 22.77], [-13.251, 11.81, 18.718], [-16.876, 11.352, 20.799], [-17.167, 10.633, 16.114], [-15.169, 10.168, 24.513], [-10.822, 5.272, 23.16], [-9.179, 6.141, 18.565], [-10.9, 7.62, 21.459], [-11.822, 6.395, 16.014], [-8.378, 6.688, 24.385], [-12.828, 8.864, 23.19], [-10.554, 10.786, 17.145], [-12.66, 11.18, 21.382], [-13.303, 9.367, 16.055], [-10.69, 9.9, 24.668], [-2.689, 5.726, 14.62], [-1.268, 2.873, 14.701], [0.009, 0.015, 14.801], [-5.405, 4.202, 14.738], [-4.162, 1.448, 14.665], [-9.627, 5.691, 14.929], [-8.28, 2.832, 14.668], [-6.928, -0.154, 14.688], [-12.311, 4.227, 14.746], [-11.016, 1.345, 14.713], [-16.538, 5.702, 14.778], [-15.19, 2.915, 14.588], [-13.858, 0.016, 14.685], [-19.206, 4.524, 14.741], [-17.927, 1.481, 14.665], [-0.655, 5.013, 13.166], [-19.956, 2.166, 13.224], [-18.598, 6.462, 13.18], [-3.398, 3.58, 13.211], [-2.073, 0.714, 13.225], [-7.552, 4.982, 13.189], [-6.201, 2.11, 13.214], [-4.816, 6.423, 13.219], [-10.312, 3.574, 13.243], [-8.971, 0.681, 13.181], [-14.455, 4.99, 13.198], [-13.076, 2.129, 13.162], [-11.718, 6.429, 13.185], [-17.24, 3.638, 13.138], [-15.886, 0.762, 13.203], [-19.271, 4.292, 11.575], [-17.894, 1.43, 11.575], [-16.518, 5.722, 11.575], [-1.376, 2.861, 11.575], [-20.647, 7.152, 11.575], [-5.506, 4.292, 11.575], [-4.13, 1.43, 11.575], [-2.753, 5.722, 11.575], [-8.259, 2.861, 11.575], [-6.882, 7.152, 11.575], [-12.388, 4.292, 11.575], [-11.012, 1.43, 11.575], [-9.635, 5.722, 11.575], [-15.141, 2.861, 11.575], [-13.765, 7.152, 11.575], [-17.206, 3.576, 10.051], [-15.83, 0.715, 10.051], [-14.453, 5.007, 10.051], [-19.959, 2.146, 10.051], [-18.583, 6.437, 10.051], [-3.441, 3.576, 10.051], [-2.065, 0.715, 10.051], [-0.688, 5.007, 10.051], [-6.194, 2.146, 10.051], [-4.818, 6.437, 10.051], [-10.324, 3.576, 10.051], [-8.947, 0.715, 10.051], [-7.571, 5.007, 10.051], [-13.077, 2.146, 10.051], [-11.7, 6.437, 10.051], [-15.141, 2.861, 8.362], [-13.765, 0.0, 8.362], [-12.388, 4.292, 8.362], [-17.894, 1.43, 8.362], [-16.518, 5.722, 8.362], [-1.376, 2.861, 8.362], [0.0, 0.0, 8.362], [-19.271, 4.292, 8.362], [-4.13, 1.43, 8.362], [-2.753, 5.722, 8.362], [-8.259, 2.861, 8.362], [-6.882, 0.0, 8.362], [-5.506, 4.292, 8.362], [-11.012, 1.43, 8.362], [-9.635, 5.722, 8.362], [-13.077, 2.146, 7.0], [-11.7, 6.437, 7.0], [-10.324, 3.576, 7.0], [-15.83, 0.715, 7.0], [-14.453, 5.007, 7.0], [-19.959, 2.146, 7.0], [-18.583, 6.437, 7.0], [-17.206, 3.576, 7.0], [-2.065, 0.715, 7.0], [-0.688, 5.007, 7.0], [-6.194, 2.146, 7.0], [-4.818, 6.437, 7.0], [-3.441, 3.576, 7.0], [-8.947, 0.715, 7.0], [-7.571, 5.007, 7.0]]}, "structure_after_dft": {"cell_A": [[0.0, 7.152, 0.0], [-20.647, 0.0, 0.0], [0.0, 0.0, 31.669]], "symbols": ["Bi", "Bi", "Se", "Se", "Se", "Bi", "Bi", "Se", "Se", "Se", "Bi", "Bi", "Se", "Se", "Se", "Bi", "Bi", "Se", "Se", "Se", "Bi", "Bi", "Se", "Se", "Se", "Bi", "Bi", "Se", "Se", "Se", "Bi", "Bi", "Se", "Se", "Se", "Bi", "Bi", "Se", "Se", "Se", "Bi", "Bi", "Se", "Se", "Se", "Bi", "Bi", "Se", "Se", "Se", "Mo", "Mo", "Mo", "Mo", "Mo", "Mo", "Mo", "Mo", "Mo", "Mo", "Mo", "Mo", "Mo", "Mo", "Mo", "Mo", "Mo", "Mo", "Mo", "Mo", "Mo", "Mo", "Mo", "Mo", "Mo", "Mo", "Mo", "Mo", "Mo", "Mo", "Mo", "Mo", "Mo", "Mo", "Mo", "Mo", "Mo", "Mo", "Mo", "Mo", "Mo", "Mo", "Mo", "Mo", "Mo", "Mo", "Mo", "Mo", "Mo", "Mo", "Mo", "Mo", "Mo", "Mo", "Mo", "Mo", "Mo", "Mo", "Mo", "Mo", "Mo", "Mo", "Mo", "Mo", "Mo", "Mo", "Mo", "Mo", "Mo", "Mo", "Mo", "Mo", "Mo", "Mo", "Mo", "Mo", "Mo", "Mo", "Mo", "Mo", "Mo", "Mo", "Mo", "Mo", "Mo", "Mo", "Mo", "Mo", "Mo", "Mo"], "positions_A": [[-27.393, 5.438, 22.524], [-25.276, 6.506, 16.534], [-27.529, 7.851, 20.519], [-28.128, 4.822, 16.1], [-25.243, 6.727, 23.875], [-29.432, 8.915, 22.784], [-27.612, 10.163, 19.101], [-29.6, 11.328, 20.762], [-29.434, 7.978, 16.263], [-27.153, 10.264, 24.038], [-23.228, 5.482, 22.351], [-21.085, 6.592, 18.902], [-23.343, 7.818, 19.997], [-21.466, 4.994, 16.228], [-21.296, 6.656, 23.923], [-25.388, 9.048, 22.263], [-23.175, 10.152, 18.375], [-25.426, 11.369, 20.208], [-25.458, 9.866, 16.766], [-23.325, 10.338, 23.874], [-19.029, 5.312, 22.471], [-16.73, 7.222, 18.941], [-19.19, 7.766, 20.607], [-18.486, 6.724, 16.29], [-17.166, 6.519, 24.183], [-21.236, 9.049, 22.481], [-18.254, 9.961, 18.732], [-21.152, 11.404, 20.428], [-21.15, 8.796, 16.841], [-19.302, 10.148, 24.064], [-14.903, 5.288, 22.785], [-12.052, 7.308, 18.87], [-14.847, 7.792, 20.918], [-15.039, 6.322, 16.81], [-13.039, 6.28, 24.612], [-16.942, 8.919, 22.685], [-13.276, 11.678, 18.57], [-16.922, 11.329, 20.699], [-17.149, 10.594, 16.19], [-15.253, 10.138, 24.438], [-10.888, 5.231, 23.128], [-9.247, 6.146, 18.56], [-10.966, 7.565, 21.431], [-11.827, 6.443, 16.054], [-8.446, 6.611, 24.329], [-12.876, 8.832, 23.138], [-10.502, 10.735, 16.94], [-12.693, 11.124, 21.318], [-13.333, 9.382, 16.069], [-10.736, 9.839, 24.636], [-2.683, 5.706, 14.614], [-1.249, 2.877, 14.687], [0.019, -0.03, 14.752], [-5.433, 4.247, 14.682], [-4.17, 1.465, 14.633], [-9.64, 5.784, 14.888], [-8.282, 2.832, 14.653], [-6.951, -0.117, 14.688], [-12.304, 4.277, 14.72], [-10.998, 1.363, 14.719], [-16.529, 5.68, 14.778], [-15.199, 2.928, 14.567], [-13.83, 0.008, 14.669], [-19.19, 4.523, 14.749], [-17.907, 1.476, 14.624], [-0.653, 5.016, 13.198], [-19.956, 2.174, 13.218], [-18.589, 6.462, 13.213], [-3.38, 3.578, 13.21], [-2.072, 0.708, 13.231], [-7.559, 4.982, 13.221], [-6.18, 2.123, 13.205], [-4.803, 6.429, 13.25], [-10.314, 3.572, 13.236], [-8.95, 0.695, 13.195], [-14.456, 5.001, 13.195], [-13.078, 2.131, 13.208], [-11.708, 6.433, 13.199], [-17.245, 3.628, 13.178], [-15.874, 0.756, 13.187], [-19.271, 4.292, 11.591], [-17.894, 1.43, 11.591], [-16.518, 5.722, 11.591], [-1.376, 2.861, 11.591], [-20.647, 7.152, 11.591], [-5.506, 4.292, 11.591], [-4.13, 1.43, 11.591], [-2.753, 5.722, 11.591], [-8.259, 2.861, 11.591], [-6.882, 7.152, 11.591], [-12.388, 4.292, 11.591], [-11.012, 1.43, 11.591], [-9.635, 5.722, 11.591], [-15.141, 2.861, 11.591], [-13.765, 7.152, 11.591], [-17.206, 3.576, 10.09], [-15.83, 0.715, 10.09], [-14.453, 5.007, 10.09], [-19.959, 2.146, 10.09], [-18.583, 6.437, 10.09], [-3.441, 3.576, 10.09], [-2.065, 0.715, 10.09], [-0.688, 5.007, 10.09], [-6.194, 2.146, 10.09], [-4.818, 6.437, 10.09], [-10.324, 3.576, 10.09], [-8.947, 0.715, 10.09], [-7.571, 5.007, 10.09], [-13.077, 2.146, 10.09], [-11.7, 6.437, 10.09], [-15.141, 2.861, 8.429], [-13.765, 0.0, 8.429], [-12.388, 4.292, 8.429], [-17.894, 1.43, 8.429], [-16.518, 5.722, 8.429], [-1.376, 2.861, 8.429], [0.0, 0.0, 8.429], [-19.271, 4.292, 8.429], [-4.13, 1.43, 8.429], [-2.753, 5.722, 8.429], [-8.259, 2.861, 8.429], [-6.882, 0.0, 8.429], [-5.506, 4.292, 8.429], [-11.012, 1.43, 8.429], [-9.635, 5.722, 8.429], [-13.077, 2.146, 7.062], [-11.7, 6.437, 7.062], [-10.324, 3.576, 7.062], [-15.83, 0.715, 7.062], [-14.453, 5.007, 7.062], [-19.959, 2.146, 7.062], [-18.583, 6.437, 7.062], [-17.206, 3.576, 7.062], [-2.065, 0.715, 7.062], [-0.688, 5.007, 7.062], [-6.194, 2.146, 7.062], [-4.818, 6.437, 7.062], [-3.441, 3.576, 7.062], [-8.947, 0.715, 7.062], [-7.571, 5.007, 7.062]]}}, {"contact_thickness": "7 planes", "contact_strains": [0.0175, -0.0209], "area_A2": 147.68, "weight": 0.5, "values": {"electron_barrier_eV": -0.567, "hole_barrier_eV": 1.339, "work_function_of_slab_underside_eV": 3.947, "vacuum_level_change_on_adding_sheet_eV": 1.143, "rigid_work_of_separation_J_per_m2": 5.121, "spacing_between_outer_planes_A": 1.658}, "largest_force_eV_per_A": 0.02, "structure_from_learned_potential": {"cell_A": [[0.0, 7.152, 0.0], [-20.647, 0.0, 0.0], [0.0, 0.0, 33.239]], "symbols": ["Bi", "Bi", "Se", "Se", "Se", "Bi", "Bi", "Se", "Se", "Se", "Bi", "Bi", "Se", "Se", "Se", "Bi", "Bi", "Se", "Se", "Se", "Bi", "Bi", "Se", "Se", "Se", "Bi", "Bi", "Se", "Se", "Se", "Bi", "Bi", "Se", "Se", "Se", "Bi", "Bi", "Se", "Se", "Se", "Bi", "Bi", "Se", "Se", "Se", "Bi", "Bi", "Se", "Se", "Se", "Mo", "Mo", "Mo", "Mo", "Mo", "Mo", "Mo", "Mo", "Mo", "Mo", "Mo", "Mo", "Mo", "Mo", "Mo", "Mo", "Mo", "Mo", "Mo", "Mo", "Mo", "Mo", "Mo", "Mo", "Mo", "Mo", "Mo", "Mo", "Mo", "Mo", "Mo", "Mo", "Mo", "Mo", "Mo", "Mo", "Mo", "Mo", "Mo", "Mo", "Mo", "Mo", "Mo", "Mo", "Mo", "Mo", "Mo", "Mo", "Mo", "Mo", "Mo", "Mo", "Mo", "Mo", "Mo", "Mo", "Mo", "Mo", "Mo", "Mo", "Mo", "Mo", "Mo", "Mo", "Mo", "Mo", "Mo", "Mo", "Mo", "Mo", "Mo", "Mo", "Mo", "Mo", "Mo", "Mo", "Mo", "Mo", "Mo", "Mo", "Mo", "Mo", "Mo", "Mo", "Mo", "Mo", "Mo", "Mo", "Mo", "Mo", "Mo", "Mo", "Mo", "Mo", "Mo", "Mo", "Mo", "Mo", "Mo", "Mo", "Mo", "Mo", "Mo", "Mo", "Mo"], "positions_A": [[-15.632, 6.137, 24.047], [-12.833, 6.89, 20.609], [-15.666, 8.453, 22.1], [-15.911, 7.658, 17.827], [-13.62, 7.224, 25.751], [-17.61, 9.655, 24.045], [-17.028, 10.986, 18.111], [-17.743, 12.112, 22.029], [-19.886, 9.336, 17.673], [-15.665, 10.851, 25.635], [-11.396, 6.003, 24.309], [-8.859, 7.587, 20.143], [-11.385, 8.332, 22.412], [-11.704, 6.324, 17.599], [-9.498, 7.116, 25.972], [-13.507, 9.558, 24.286], [-11.326, 11.342, 20.652], [-13.631, 11.897, 22.133], [-13.062, 9.55, 17.911], [-11.593, 10.726, 25.925], [-7.272, 5.843, 24.539], [-5.854, 8.126, 20.555], [-7.168, 8.29, 22.964], [-8.132, 5.806, 18.221], [-5.28, 6.847, 26.224], [-9.415, 9.571, 24.495], [-5.461, 11.164, 20.253], [-9.333, 11.932, 22.423], [-9.676, 9.541, 18.379], [-7.416, 10.549, 26.164], [-3.146, 5.926, 24.67], [-1.682, 6.831, 20.643], [-3.197, 8.185, 22.625], [-4.899, 6.251, 17.71], [-0.921, 7.216, 26.048], [-5.243, 9.414, 24.738], [-2.555, 11.317, 18.899], [-5.126, 11.719, 22.921], [-6.232, 9.359, 17.593], [-2.967, 10.656, 26.239], [0.94, 6.011, 24.22], [2.959, 7.267, 20.577], [0.801, 8.401, 21.998], [0.783, 5.866, 18.464], [3.075, 7.379, 25.643], [-1.184, 9.517, 24.54], [0.216, 10.772, 20.367], [-1.182, 11.932, 22.501], [-2.172, 7.946, 17.768], [1.057, 10.896, 25.775], [-2.756, 5.791, 16.332], [-1.448, 2.81, 16.297], [-0.026, 0.027, 16.383], [-5.494, 4.257, 16.271], [-4.18, 1.292, 16.279], [-9.636, 5.749, 16.217], [-8.333, 2.806, 16.27], [-6.895, -0.085, 16.309], [-12.45, 4.274, 16.263], [-11.102, 1.496, 16.389], [-16.46, 5.811, 16.226], [-15.077, 2.731, 16.302], [-13.745, 0.211, 16.343], [-19.334, 4.38, 16.377], [-17.85, 1.5, 16.301], [-0.692, 5.034, 14.811], [-19.995, 2.174, 14.774], [-18.572, 6.463, 14.819], [-3.478, 3.581, 14.796], [-2.052, 0.717, 14.76], [-7.546, 4.965, 14.77], [-6.232, 2.12, 14.724], [-4.803, 6.446, 14.742], [-10.358, 3.612, 14.79], [-8.97, 0.716, 14.8], [-14.46, 4.997, 14.799], [-13.068, 2.142, 14.722], [-11.711, 6.486, 14.742], [-17.245, 3.575, 14.827], [-15.818, 0.749, 14.715], [-19.271, 4.292, 13.186], [-17.894, 1.43, 13.186], [-16.518, 5.722, 13.186], [-1.376, 2.861, 13.186], [-20.647, 7.152, 13.186], [-5.506, 4.292, 13.186], [-4.13, 1.43, 13.186], [-2.753, 5.722, 13.186], [-8.259, 2.861, 13.186], [-6.882, 7.152, 13.186], [-12.388, 4.292, 13.186], [-11.012, 1.43, 13.186], [-9.635, 5.722, 13.186], [-15.141, 2.861, 13.186], [-13.765, 7.152, 13.186], [-17.206, 3.576, 11.599], [-15.83, 0.715, 11.599], [-14.453, 5.007, 11.599], [-19.959, 2.146, 11.599], [-18.583, 6.437, 11.599], [-3.441, 3.576, 11.599], [-2.065, 0.715, 11.599], [-0.688, 5.007, 11.599], [-6.194, 2.146, 11.599], [-4.818, 6.437, 11.599], [-10.324, 3.576, 11.599], [-8.947, 0.715, 11.599], [-7.571, 5.007, 11.599], [-13.077, 2.146, 11.599], [-11.7, 6.437, 11.599], [-15.141, 2.861, 10.037], [-13.765, 0.0, 10.037], [-12.388, 4.292, 10.037], [-17.894, 1.43, 10.037], [-16.518, 5.722, 10.037], [-1.376, 2.861, 10.037], [0.0, 0.0, 10.037], [-19.271, 4.292, 10.037], [-4.13, 1.43, 10.037], [-2.753, 5.722, 10.037], [-8.259, 2.861, 10.037], [-6.882, 0.0, 10.037], [-5.506, 4.292, 10.037], [-11.012, 1.43, 10.037], [-9.635, 5.722, 10.037], [-13.077, 2.146, 8.371], [-11.7, 6.437, 8.371], [-10.324, 3.576, 8.371], [-15.83, 0.715, 8.371], [-14.453, 5.007, 8.371], [-19.959, 2.146, 8.371], [-18.583, 6.437, 8.371], [-17.206, 3.576, 8.371], [-2.065, 0.715, 8.371], [-0.688, 5.007, 8.371], [-6.194, 2.146, 8.371], [-4.818, 6.437, 8.371], [-3.441, 3.576, 8.371], [-8.947, 0.715, 8.371], [-7.571, 5.007, 8.371], [-11.012, 1.43, 7.0], [-9.635, 5.722, 7.0], [-8.259, 2.861, 7.0], [-13.765, 7.152, 7.0], [-12.388, 4.292, 7.0], [-17.894, 1.43, 7.0], [-16.518, 5.722, 7.0], [-15.141, 2.861, 7.0], [-20.647, 7.152, 7.0], [-19.271, 4.292, 7.0], [-4.13, 1.43, 7.0], [-2.753, 5.722, 7.0], [-1.376, 2.861, 7.0], [-6.882, 7.152, 7.0], [-5.506, 4.292, 7.0]]}, "structure_after_dft": {"cell_A": [[0.0, 7.152, 0.0], [-20.647, 0.0, 0.0], [0.0, 0.0, 33.239]], "symbols": ["Bi", "Bi", "Se", "Se", "Se", "Bi", "Bi", "Se", "Se", "Se", "Bi", "Bi", "Se", "Se", "Se", "Bi", "Bi", "Se", "Se", "Se", "Bi", "Bi", "Se", "Se", "Se", "Bi", "Bi", "Se", "Se", "Se", "Bi", "Bi", "Se", "Se", "Se", "Bi", "Bi", "Se", "Se", "Se", "Bi", "Bi", "Se", "Se", "Se", "Bi", "Bi", "Se", "Se", "Se", "Mo", "Mo", "Mo", "Mo", "Mo", "Mo", "Mo", "Mo", "Mo", "Mo", "Mo", "Mo", "Mo", "Mo", "Mo", "Mo", "Mo", "Mo", "Mo", "Mo", "Mo", "Mo", "Mo", "Mo", "Mo", "Mo", "Mo", "Mo", "Mo", "Mo", "Mo", "Mo", "Mo", "Mo", "Mo", "Mo", "Mo", "Mo", "Mo", "Mo", "Mo", "Mo", "Mo", "Mo", "Mo", "Mo", "Mo", "Mo", "Mo", "Mo", "Mo", "Mo", "Mo", "Mo", "Mo", "Mo", "Mo", "Mo", "Mo", "Mo", "Mo", "Mo", "Mo", "Mo", "Mo", "Mo", "Mo", "Mo", "Mo", "Mo", "Mo", "Mo", "Mo", "Mo", "Mo", "Mo", "Mo", "Mo", "Mo", "Mo", "Mo", "Mo", "Mo", "Mo", "Mo", "Mo", "Mo", "Mo", "Mo", "Mo", "Mo", "Mo", "Mo", "Mo", "Mo", "Mo", "Mo", "Mo", "Mo", "Mo", "Mo", "Mo", "Mo", "Mo", "Mo"], "positions_A": [[-15.531, 6.19, 23.906], [-12.817, 7.062, 20.469], [-15.574, 8.481, 21.997], [-15.95, 7.667, 17.941], [-13.457, 7.288, 25.513], [-17.497, 9.676, 24.055], [-16.989, 11.044, 18.168], [-17.648, 12.109, 21.989], [-19.835, 9.33, 17.703], [-15.486, 10.886, 25.497], [-11.258, 6.074, 24.06], [-8.603, 7.47, 20.192], [-11.248, 8.456, 22.16], [-11.677, 6.324, 17.498], [-9.407, 7.185, 25.781], [-13.395, 9.623, 24.04], [-11.159, 11.452, 20.448], [-13.486, 11.987, 21.913], [-13.049, 9.602, 18.041], [-11.499, 10.846, 25.674], [-7.122, 5.95, 24.434], [-5.471, 7.749, 20.629], [-6.995, 8.427, 22.856], [-8.072, 5.616, 18.264], [-5.152, 6.926, 26.125], [-9.244, 9.67, 24.371], [-5.22, 10.786, 20.101], [-9.152, 11.999, 22.221], [-9.631, 9.452, 18.488], [-7.368, 10.69, 26.052], [-3.037, 5.966, 24.544], [-1.576, 6.661, 20.449], [-3.075, 8.324, 22.762], [-4.858, 6.265, 17.86], [-0.836, 7.16, 26.004], [-5.021, 9.516, 24.614], [-2.342, 11.205, 18.875], [-5.009, 11.788, 22.728], [-6.264, 9.355, 17.524], [-2.813, 10.716, 26.198], [1.053, 5.984, 24.213], [2.963, 7.296, 20.56], [0.847, 8.375, 22.019], [0.778, 5.962, 18.568], [3.257, 7.374, 25.601], [-1.056, 9.502, 24.528], [0.499, 10.698, 20.4], [-1.024, 11.917, 22.483], [-2.107, 7.878, 17.773], [1.262, 10.907, 25.787], [-2.781, 5.792, 16.324], [-1.427, 2.779, 16.309], [0.017, 0.012, 16.343], [-5.449, 4.321, 16.235], [-4.177, 1.177, 16.313], [-9.527, 5.736, 16.224], [-8.446, 2.798, 16.287], [-6.836, -0.19, 16.346], [-12.473, 4.203, 16.245], [-11.08, 1.566, 16.427], [-16.456, 5.851, 16.21], [-15.065, 2.657, 16.366], [-13.794, 0.276, 16.365], [-19.362, 4.355, 16.352], [-17.796, 1.495, 16.271], [-0.683, 5.004, 14.782], [-19.976, 2.165, 14.795], [-18.549, 6.462, 14.765], [-3.47, 3.553, 14.773], [-2.054, 0.698, 14.76], [-7.55, 4.957, 14.729], [-6.234, 2.116, 14.788], [-4.81, 6.42, 14.716], [-10.356, 3.596, 14.753], [-8.956, 0.708, 14.775], [-14.454, 5.019, 14.782], [-13.078, 2.14, 14.715], [-11.702, 6.465, 14.788], [-17.219, 3.596, 14.842], [-15.799, 0.749, 14.696], [-19.271, 4.292, 13.198], [-17.894, 1.43, 13.198], [-16.518, 5.722, 13.198], [-1.376, 2.861, 13.198], [-20.647, 7.152, 13.198], [-5.506, 4.292, 13.198], [-4.13, 1.43, 13.198], [-2.753, 5.722, 13.198], [-8.259, 2.861, 13.198], [-6.882, 7.152, 13.198], [-12.388, 4.292, 13.198], [-11.012, 1.43, 13.198], [-9.635, 5.722, 13.198], [-15.141, 2.861, 13.198], [-13.765, 7.152, 13.198], [-17.206, 3.576, 11.635], [-15.83, 0.715, 11.635], [-14.453, 5.007, 11.635], [-19.959, 2.146, 11.635], [-18.583, 6.437, 11.635], [-3.441, 3.576, 11.635], [-2.065, 0.715, 11.635], [-0.688, 5.007, 11.635], [-6.194, 2.146, 11.635], [-4.818, 6.437, 11.635], [-10.324, 3.576, 11.635], [-8.947, 0.715, 11.635], [-7.571, 5.007, 11.635], [-13.077, 2.146, 11.635], [-11.7, 6.437, 11.635], [-15.141, 2.861, 10.062], [-13.765, 0.0, 10.062], [-12.388, 4.292, 10.062], [-17.894, 1.43, 10.062], [-16.518, 5.722, 10.062], [-1.376, 2.861, 10.062], [0.0, 0.0, 10.062], [-19.271, 4.292, 10.062], [-4.13, 1.43, 10.062], [-2.753, 5.722, 10.062], [-8.259, 2.861, 10.062], [-6.882, 0.0, 10.062], [-5.506, 4.292, 10.062], [-11.012, 1.43, 10.062], [-9.635, 5.722, 10.062], [-13.077, 2.146, 8.448], [-11.7, 6.437, 8.448], [-10.324, 3.576, 8.448], [-15.83, 0.715, 8.448], [-14.453, 5.007, 8.448], [-19.959, 2.146, 8.448], [-18.583, 6.437, 8.448], [-17.206, 3.576, 8.448], [-2.065, 0.715, 8.448], [-0.688, 5.007, 8.448], [-6.194, 2.146, 8.448], [-4.818, 6.437, 8.448], [-3.441, 3.576, 8.448], [-8.947, 0.715, 8.448], [-7.571, 5.007, 8.448], [-11.012, 1.43, 7.065], [-9.635, 5.722, 7.065], [-8.259, 2.861, 7.065], [-13.765, 7.152, 7.065], [-12.388, 4.292, 7.065], [-17.894, 1.43, 7.065], [-16.518, 5.722, 7.065], [-15.141, 2.861, 7.065], [-20.647, 7.152, 7.065], [-19.271, 4.292, 7.065], [-4.13, 1.43, 7.065], [-2.753, 5.722, 7.065], [-1.376, 2.861, 7.065], [-6.882, 7.152, 7.065], [-5.506, 4.292, 7.065]]}}], "notes_on_the_results": {"notes": ["in the first cell, the atoms of the sheet's lowest plane lie from 1.36 to 2.15 Å over the contact's top plane, and the barriers are means over places that differ by up to 0.54 eV", "in the second cell, the atoms of the sheet's lowest plane lie from 1.19 to 2.26 Å over the contact's top plane, and the barriers are means over places that differ by up to 0.62 eV", "in the slab's own method the sheet's conduction edge lies at −0.07 eV from the Fermi level, so with 0.1 eV of smearing electrons enter that band and hold the Fermi level there; the electron barrier uses HSE06's edge with its spin–orbit shift, which lies at −0.51 eV from that one", "a negative electron barrier means that there is none, and its size is overstated, by up to 0.51 eV, since in the slab's own method, which has no spin–orbit coupling, that band begins to fill so much later", "a bond in the sheet has changed by over 10%, so the barriers only say where the free sheet's edges would lie"]}, "run_times": ["starting structure from the learned potential PET-MAD, 2 runs (140 to 155 atoms): 152 to 162 s each on 16 vCPUs (AMD EPYC).", "r²SCAN+rVV10 relaxation in our DFT code, 2 runs (140 to 155 atoms): 1,895 to 3,190 s each on 60 vCPUs (AMD EPYC).", "r²SCAN+rVV10 single point in our DFT code, 2 runs (140 to 155 atoms): 284 to 414 s each on 60 vCPUs (AMD EPYC).", "r²SCAN+rVV10 single points on the whole and its two parts in our DFT code, 2 runs (140 to 155 atoms): 685 to 741 s each on 60 vCPUs (AMD EPYC, Intel Xeon).", "HSE06 run on the free sheet of Bi₂Se₃ for its spin–orbit shifts, without the coupling, started from r²SCAN, in our DFT code (5 atoms): 58 s on 16 vCPUs (Intel Xeon).", "HSE06 run on the free sheet of Bi₂Se₃ for its spin–orbit shifts, with the coupling, started from r²SCAN, in our DFT code (5 atoms): 725 s on 16 vCPUs (Intel Xeon)."]}